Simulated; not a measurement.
{"formula": "ScRhCuSi2", "space_group": "I-4m2", "property": "optical response and colour of a metal", "method": {"name": "r²SCAN", "program": "dft", "known_error": "In our tests on 21 metals, its reflectance near 633 nm missed the measured one by 4 percentage points in the median, but by 19 to 28 in copper, TiN and AuAl₂, and in an earlier test by 38 in VN."}, "notes": ["The spectrum is that of independent particles, without local fields or spin–orbit coupling. The free electrons' damping isn't calculated, but taken as 0.1 eV. The transitions between bands are smeared by 0.1 eV, and their lifetimes, which would smooth peaks and dips, are left out.", "A reflectance is a flat surface's at normal incidence, and the colour is that of its mirror reflection in daylight. They and ε are means over polarisations. The film is free-standing and has that mean ε, and the sunlight is AM1.5G. The sphere is far smaller than the wavelength, and a value for a range is a mean over photon energy. The dip is the lowest clear local minimum from 390 to 750 nm, and its place is only rough.", "r²SCAN puts the filled d bands of Cu too high, so any transitions from them begin too low, in a true metal by some tenths of an eV.", "The lowest plasmon is taken as the first energy at which ε₁ rises through zero with an ε₂ under 2, or under 5 if that zero is sharp. The strongest peak of energy loss can lie far higher. Over 8 eV ε₁ often grazes zero, so the plasmon can be many eV wide, and another zero could have counted. Its energy hasn't been tested against measurement."], "values": {"unscreened_plasma_energy_of_free_electrons_eV": 4.87, "least_unscreened_plasma_energy_over_polarisations_eV": 4.18, "polarisation_of_plasmon_and_onset": "along c", "lowest_plasmon_eV": 17.4, "interband_onset_eV": null, "reflectance_percent": {"450 nm": 40, "550 nm": 50, "633 nm": 52, "650 nm": 52}, "permittivity_at_633_nm": {"ε1": -0.07, "ε2": 14}, "dip_in_reflectance": {"wavelength_nm": 420, "reflectance_percent": 37}, "interband_ε2": {"0.5 eV": 59, "0.75 eV": 46, "1 eV": 31, "1.25 eV": 24, "1.5 eV": 17, "2 eV": 14, "3 eV": 10, "5 eV": 8.6}, "plasmonic_quality_−ε1/ε2_at_633_nm": 0.01, "colour_CIELAB": {"L*": 76, "a*": 0, "b*": 10, "C*": 10}, "sunlight_absorbed_by_an_opaque_piece_percent": 41, "daylight_through_a_10_nm_film_percent": 33, "width_of_hyperbolic_range_eV": 0.0, "absorption_of_a_small_sphere_in_water_um2_per_um3": {"400 to 700 nm": 21, "700 to 1350 nm": 6.1}, "mean_interband_ε2_from_800_to_2500_nm": 34}, "structure": {"cell": {"a": 3.864, "c": 10.012}, "sites": [["Sc", "2a", 0, 0, 0], ["Rh", "2c", 0, 0.5, 0.25], ["Cu", "2d", 0, 0.5, 0.75], ["Si", "4e", 0, 0, 0.3858]], "relaxed_in": "r²SCAN", "starting_structure": "a calculated one from the Open Quantum Materials Database"}, "ground_state": {"method": "r²SCAN", "program": "dft", "energy_above_hull_meV_per_atom": 46, "magnetic_order": "none"}, "notes_on_the_results": {"notes": ["The free electrons' plasma energy is 4.87 eV (4.2 across c and 6.0 along c). The plasmon is given for light polarised along c, where the crystal conducts best. That polarisation's ε₁ first rises through zero at 2.67 eV, but with an ε₂ of 6.6 that is too damped to count as a plasmon. The lowest zero that is sharp, or has little loss, is the plasmon at 17.40 eV.", "Up to 8 eV, the mean ε₂ of the transitions between bands has a local peak of 9.3 at 5.4 eV. For light polarised along c, the ε₂ of the transitions between bands is already over 1 at 0.3 eV, the lowest energy that is looked at, so no onset is given. A clear window, in which it stays under 1 just above the plasmon, is looked for only where the plasmon lies under 5 eV.", "At 633 nm, by axis, ε is 3.3 + 16i across c and −6.9 + 8.6i along c. Depending on the polarisation, it reflects 47% across c and 61% along c, a contrast of 14 points.", "Between 0.5 and 5 eV, a small sphere of it in water absorbs with its most prominent peak at 4.41 eV, where its cross-section for each volume is 49 μm² per μm³ and ε is 0.09 + 7.0i for the polarisation that absorbs most. The sphere's plasmon needs ε₁ near −3.5 and a small ε₂.", "From 3.27 eV to 4.39 eV, ε₁ is negative for one polarisation and positive for another, and that is the widest of several such stretches. But to count as hyperbolic it has to be larger in size than ε₂ in both, and no such range is 0.05 eV wide. Within that stretch it comes nearest at 3.44 eV, where ε is −0.88 + 11i across c and 3.2 + 8.2i along c."]}, "run_times": {"this_property": ["r²SCAN single point with independent-particle optics (5 atoms, 864 k-points, 63 bands, k·p interpolation between the k-points): 51 s on 4 vCPUs (AMD EPYC)."]}}